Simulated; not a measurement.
{"formula": "Sc6FeAs2", "space_group": "P-62m", "property": "electric field gradients and quadrupole couplings", "method": {"name": "r²SCAN", "program": "dft", "known_error": "In our tests on 74 crystals, none a known magnet or with a U, 83 quadrupole couplings lay typically 10% from the measured ones, but small ones can be far off, and in four salts with nearly degenerate d orbitals Fe's Mössbauer splittings were mostly 1.6 to 3 times too large."}, "notes": ["The gradients are for atoms at rest. Vzz is the tensor's principal value of largest size. A coupling is the size of eQVzz/h, for the isotope's tabulated quadrupole moment Q (Stone, IAEA, INDC(NDS)-0833, 2021). A site's number counts its element's sites in the structure's order.", "The gradients are those of the magnetic state, whose order, uneven filling of the orbitals or slight distortion can give a site a gradient or an asymmetry that the structure's symmetry forbids. Where it makes a site's atoms differ, the largest is given. An NQR line leaves out the hyperfine field of that order, which would split it.", "The remaining notes are on the crystal's structure and ground state.", "r²SCAN puts the magnetic metals Cr, Fe and Co too low in energy beside many of their compounds, so one that has been made can seem unstable, most of all where that element is among its competing phases.", "r²SCAN can give a metal moments that are too large, or that the real one lacks, and can choose the wrong order."], "caution": "Some of these results are doubtful; see the notes after them.", "values": {"sites": {"Sc1": {"Vzz_1e21_V_per_m2": -2.68, "asymmetry": 0.15, "isotope": "45Sc", "quadrupole_coupling_size_MHz": 14.2, "highest_NQR_line_MHz": 3.05}, "Sc2": {"Vzz_1e21_V_per_m2": 2.0, "asymmetry": 0.27, "isotope": "45Sc", "quadrupole_coupling_size_MHz": 10.6, "highest_NQR_line_MHz": 2.26}, "Fe": {"Vzz_1e21_V_per_m2": 1.68, "asymmetry": 0.0}, "As": {"Vzz_1e21_V_per_m2": 0.33, "asymmetry": 0.0, "Vzz_axis": "along c", "isotope": "75As", "quadrupole_coupling_size_MHz": 2.45, "highest_NQR_line_MHz": 1.23}}}, "structure": {"cell": {"a": 7.317, "c": 3.876}, "sites": [["Sc", "3f", 0.4022, 0, 0], ["Sc", "3g", 0.7546, 0, 0.5], ["Fe", "1a", 0, 0, 0], ["As", "2d", "1/3", "2/3", 0.5]], "relaxed_in": "r²SCAN", "starting_structure": "a calculated one, made by putting other elements into a structure from the Materials Project or the Crystallography Open Database and relaxing it with the learned potential PET-OMat"}, "ground_state": {"method": "r²SCAN", "program": "dft", "energy_above_hull_meV_per_atom": 23, "magnetic_order": "ferromagnetic"}, "notes_on_the_results": {"notes": ["By Löwdin's projections, As's p orbital along the axis of Vzz holds 1.40 electrons, and the two across it 1.40 each on average. These counts move charge from anions to cations, so they compare only between sites with like neighbours, and to about 0.03 electron. In our tests an imbalance of under 0.2 electron followed the gradient poorly.", "At Sc1, Sc2 and Fe, a coarser mesh of k-points may change the gradient by up to a quarter, or by 0.04 × 10²¹ V/m² where it is small."]}, "run_times": {"this_property": ["r²SCAN single point with electric field gradients, 2 runs (9 atoms, spin-polarised): 60 s (1,296 k-points) and 2.8 min (2,541 k-points) on 16 vCPUs.", "r²SCAN single point (9 atoms, 768 k-points, spin-polarised): 49 s on 16 vCPUs (AMD EPYC).", "Together these used 74 vCPU-minutes."]}}